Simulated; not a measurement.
{"formula": "Mo3Se4S2", "space_group": "P3m1", "property": "second-order optical susceptibility", "method": {"name": "r²SCAN perturbation theory to third order, for the electrons at low frequency with the ions held, on the structure from r²SCAN+rVV10", "program": "The DFT code, with our own scripts for the figures over directions", "known_error": "In our tests on CdTe, ZnGeP₂, GaAs and ZnO, whose gaps in r²SCAN are under 1.5 eV, the largest entries were 1.2, 1.2, 1.35 and 3.2 times those measured with infrared light (ZnO's by Zu et al., arXiv:2304.14532), and a smaller entry was far rougher."}, "notes": ["The response has local fields but no excitons, and keeps r²SCAN's own gap, which is about 0.8 eV on its k-mesh, though a mesh can miss the band edges.", "d is half of χ⁽²⁾, in Voigt's notation with x along a and z along c. Symmetry, and Kleinman's at low frequency, gives the entries that aren't listed, and all change sign in the inverted crystal.", "A powder's d is Kurtz and Perry's root mean square over orientations, which ignores phase matching. The largest d is a size, without its sign."], "caution": "The crystal's structure or ground state is in some doubt; see the notes after the results.", "values": {"powder_d_pm_per_V": 6.34, "largest_d_with_pump_and_harmonic_polarised_alike_pm_per_V": 10.2, "light_polarised_for_that_d": "along c", "d_pm_per_V": {"d33": -10.2, "d22": -5.91, "d31": 3.9}, "refractive_indices_for_light_polarised": {"across c": 3.897, "along c": 2.366}, "miller_ratio_pm_per_V": 0.005}, "structure": {"cell": {"a": 3.258, "c": 19.924}, "sites": [["Mo", "1a", 0, 0, 0], ["Mo", "1a", 0, 0, 0.3496], ["Mo", "1b", "1/3", "2/3", 0.6691], ["Se", "1a", 0, 0, 0.5852], ["Se", "1a", 0, 0, 0.7532], ["Se", "1b", "1/3", "2/3", 0.084], ["Se", "1b", "1/3", "2/3", 0.916], ["S", "1b", "1/3", "2/3", 0.2729], ["S", "1b", "1/3", "2/3", 0.4265]], "relaxed_in": "r²SCAN+rVV10", "starting_structure": "a calculated one from the Alexandria database"}, "ground_state": {"method": "r²SCAN+rVV10", "program": "dft", "energy_above_hull_meV_per_atom": 20, "magnetic_order": "none"}, "notes_on_the_results": {"notes": ["Miller's ratio is the powder's d over the cube of the mean linear susceptibility. The run bounds its own numerical error at 0.03 pm/V in an entry of d.", "The remaining notes are on the crystal's structure and ground state.", "In a separate calculation of its elastic constants at 0 K, a strain lowered the structure's energy, so it came out mechanically unstable. These values are for it undistorted.", "The crystal lies 20 meV per atom above another structure of this formula, one from our own calculations in space group Cmcm.", "At its size, the gap in r²SCAN+rVV10 is typically 20 to 40% too narrow, by our tests, and can be under half the real one."]}, "run_times": {"this_property": ["r²SCAN DFPT Raman tensors and χ⁽²⁾ with their ground state (9 atoms, 98 k-points, 588-point k-mesh for the density and further k-points of its own for the field's response): 3.8 min on 16 vCPUs (AMD EPYC)."]}}